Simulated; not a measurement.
{"formula": "TaMnIrZn", "space_group": "I-4m2", "property": "plasma frequency and Fermi velocity", "method": {"name": "r²SCAN", "program": "The DFT code and BoltzTraP2 26.3.1", "known_error": "In our tests on 28 metals, its plasma frequencies missed the measured ones by 13% in the median and were mostly too high, most of all in the magnets Fe and FeSn, at 1.7 and 2.6 times the measured."}, "notes": ["BoltzTraP2 interpolated the bands from 288 irreducible k-points. The sums over the Fermi surface are at 300 K, without spin–orbit coupling. The plasma frequency is Drude's, unscreened. All electrons are taken to have one mean free path λ, which isn't calculated. Correlations that make electrons heavier are left out.", "These are the figures of the magnetic order that is given, and can change much with that order.", "The remaining notes are on the crystal's structure and ground state.", "r²SCAN can give a metal moments that are too large, or that the real one lacks, and can choose the wrong order."], "caution": "Some of these results are doubtful; see the notes after them.", "structure": {"cell": {"a": 4.46, "c": 5.967}, "sites": [["Ta", "2a", 0, 0, 0], ["Mn", "2c", 0, 0.5, 0.25], ["Ir", "2d", 0, 0.5, 0.75], ["Zn", "2b", 0, 0, 0.5]], "relaxed_in": "r²SCAN", "starting_structure": "a calculated one from the Open Quantum Materials Database"}, "values": {"plasma_frequency_eV": 0.61, "rms_fermi_velocity_1e5_m_per_s": 1.81, "resistivity_times_mean_free_path_1e-16_ohm_m2": 253, "lowest_plasma_frequency_eV": 0.51, "highest_plasma_frequency_eV": 0.65, "resistivity_times_mean_free_path_along_best_axis_1e-16_ohm_m2": 227, "resistivity_times_mean_free_path_along_worst_axis_1e-16_ohm_m2": 329}, "ground_state": {"method": "r²SCAN", "program": "dft", "energy_above_hull_meV_per_atom": 61, "magnetic_order": "antiferromagnetic"}, "notes_on_the_results": {"notes": ["The plasma frequency is 0.65 eV in the ab plane and 0.51 along c, with a root mean square of 0.61. On their own k-mesh, these sums have 0.064 states per eV and atom at the Fermi level.", "The resistivity times λ is 227 × 10⁻¹⁶ Ω m² in the ab plane and 329 along c, with a harmonic mean of 253.", "In this method it has few carriers, whose number rests on a slight overlap of the bands, so these figures are only rough.", "The remaining notes are on the crystal's structure and ground state.", "The crystal's relaxation began in space group F-43m with 4 atoms in the primitive cell, and didn't keep that symmetry."]}, "run_times": {"this_property": ["r²SCAN single point with band energies, 5 runs (16 atoms, 1,024 k-points, spin-polarised): from 39 s (bands at 46 k-points) to 3.7 min (bands at 320 k-points) on 16 vCPUs, summing to 10 min.", "BoltzTraP2, band interpolation and Boltzmann transport, 3 runs (16 atoms, 16 bands): from 5 s (288 irreducible k-points) to 7 s (89 irreducible k-points) on 4 vCPUs (AMD EPYC), summing to 19 s.", "Together these used 2.8 vCPU-hours."]}}